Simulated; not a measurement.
{"formula": "Sr5Cu4", "space_group": "P6_3/mcm", "property": "optical response and colour of a metal", "method": {"name": "r²SCAN", "program": "dft", "known_error": "In our tests on 21 metals, its reflectance near 633 nm missed the measured one by 4 percentage points in the median, but by 19 to 28 in copper, TiN and AuAl₂, and in an earlier test by 38 in VN."}, "notes": ["The spectrum is that of independent particles, without local fields or spin–orbit coupling. The free electrons' damping isn't calculated, but taken as 0.1 eV. The transitions between bands are smeared by 0.1 eV, and their lifetimes, which would smooth peaks and dips, are left out.", "A reflectance is a flat surface's at normal incidence, and the colour is that of its mirror reflection in daylight. They and ε are means over polarisations. The film is free-standing and has that mean ε, and the sunlight is AM1.5G. The sphere is far smaller than the wavelength, and a value for a range is a mean over photon energy. The dip is the lowest clear local minimum from 390 to 750 nm, and its place is only rough.", "r²SCAN puts the filled d bands of Cu too high, so any transitions from them begin too low, in a true metal by some tenths of an eV.", "The lowest plasmon is taken as the first energy at which ε₁ rises through zero with an ε₂ under 2, or under 5 if that zero is sharp. The strongest peak of energy loss can lie far higher."], "structure": {"cell": {"a": 9.271, "c": 7.473}, "sites": [["Sr", "4d", "1/3", "2/3", 0], ["Sr", "6g", 0.2576, 0, 0.25], ["Cu", "2b", 0, 0, 0], ["Cu", "6g", 0.602, 0, 0.25]], "relaxed_in": "r²SCAN", "starting_structure": "a guess, made by putting other elements into a known structure and scaling its cell"}, "values": {"unscreened_plasma_energy_of_free_electrons_eV": 2.46, "least_unscreened_plasma_energy_over_polarisations_eV": 2.13, "polarisation_of_plasmon_and_onset": "along c", "lowest_plasmon_eV": 5.97, "interband_onset_eV": null, "reflectance_percent": {"450 nm": 43, "550 nm": 56, "633 nm": 70, "650 nm": 70}, "permittivity_at_633_nm": {"ε1": -8.4, "ε2": 6.1}, "dip_in_reflectance": {"wavelength_nm": 410, "reflectance_percent": 40}, "interband_ε2": {"0.5 eV": 67, "0.75 eV": 49, "1 eV": 35, "1.25 eV": 24, "1.5 eV": 13, "2 eV": 5.5, "3 eV": 5.6, "5 eV": 2.2}, "plasmonic_quality_−ε1/ε2_at_633_nm": 1.4, "colour_CIELAB": {"L*": 80, "a*": 7, "b*": 15, "C*": 17}, "sunlight_absorbed_by_an_opaque_piece_percent": 35, "daylight_through_a_10_nm_film_percent": 56, "width_of_hyperbolic_range_eV": 0.0, "absorption_of_a_small_sphere_in_water_um2_per_um3": {"400 to 700 nm": 42, "700 to 1350 nm": 5.5}, "mean_interband_ε2_from_800_to_2500_nm": 36}, "ground_state": {"method": "r²SCAN", "program": "dft", "energy_above_hull_meV_per_atom": 207, "magnetic_order": "none"}, "notes_on_the_results": {"notes": ["The free electrons' plasma energy is 2.46 eV (2.1 across c and 3.0 along c). The plasmon is given for light polarised along c, where the crystal conducts best. With the transitions between bands, the lowest plasmon lies at 5.97 eV, where that polarisation's ε₁ rises through zero and ε₂, with the free electrons' part, is 1.5. By axis, the lowest plasmons are: 7.45 eV across c and 5.97 eV along c.", "Up to 8 eV, the mean ε₂ of the transitions between bands has local peaks of 6.1 at 3.3 eV and 1.8 at 6.3 eV. For light polarised along c, the ε₂ of the transitions between bands is already over 1 at 0.3 eV, the lowest energy that is looked at, so no onset is given. A clear window, in which it stays under 1 just above the plasmon, is looked for only where the plasmon lies under 5 eV.", "At 633 nm, depending on the polarisation, it reflects 71% across c and 67% along c, a contrast of 5 points by the unrounded values.", "Between 0.5 and 5 eV, a small sphere of it in water absorbs with its most prominent peak at 4.60 eV, where its cross-section for each volume is 129 μm² per μm³ and ε is −2.2 + 2.7i for the polarisation that absorbs most. The sphere's plasmon needs ε₁ near −3.5 and a small ε₂.", "From 7.66 eV to 8 eV, the highest that is looked at, ε₁ is negative for one polarisation and positive for another, and that is the widest of several such stretches. But to count as hyperbolic it has to be larger in size than ε₂ in both, and no such range is 0.05 eV wide. Within that stretch it comes nearest at 7.80 eV, where ε is −0.05 + 1.2i across c and 0.17 + 1.3i along c."]}, "run_times": {"this_property": ["r²SCAN single point with independent-particle optics (18 atoms, 150 k-points, 326 bands, k·p interpolation between the k-points): 5.0 min on 4 vCPUs (Intel Xeon)."]}}